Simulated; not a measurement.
{"material": "amorphous SiO₂/largely crystalline HfO₂ with an oxide layer of 50% Al and 50% La", "family": "dipole layers between amorphous silica and largely crystalline hafnia", "design": {"dopant": "Al", "codopant": "La", "share": 50}, "added_cations_1e14_per_cm2": {"Al": 3.63, "La": 3.63}, "method": "Learned potentials made this structure. NEP89 quenched the two films, and PET-MAD relaxed them, and then, with every mass set to 25 u, melted the middle of the stack at 5000 K, held it at 3200 K for 4.5 ps, cooled it to 1400 K in 9 ps and then to 100 K, and relaxed it. r²SCAN at 500 eV (PAW, Γ point, dipole correction) then relaxed it for up to 12 steps, towards 0.12 eV/Å. Atoms tagged 0 stayed where the potentials put them, and those tagged 2 moved as one body. The undoped stacks' and crystalline oxides' values were calculated beforehand in the DFT code, with the same PAW files. A threshold shift is the vacuum step of a blank, which is the same stack with a layer of HfO₂, less this stack's.", "check_against_measurements": "This method missed its check: for six elements, differences between mean shifts were 0.32 V off, where 0.25 was allowed and predicting no change gives 0.44. That supports a large change's direction, and not its size. The other quantities are unchecked. Measured with Al alone, in other stacks: +40 mV for each 10¹⁴/cm² (Suarez-Segovia et al., IEEE Electron Device Letters), and +0.12 V for 0.56 nm of its oxide (Zheng et al., IEEE Transactions on Electron Devices, 2022).", "limits": "There is no silicon channel, gate metal or fixed charge, and the layer was put at the interface by hand. The potentials have no explicit long-range electrostatics. PET-MAD's energies favour large dipoles more than r²SCAN's do, so it probably exaggerates differences between layers. The slab's free faces can set its gap. The melt's height is fixed by an assumed volume for each oxide, which the added thickness mostly repeats.", "note": "This is one small glass. Its step scatters from glass to glass by 0.6 to 1.2 V, depending on the layer, so only the mean of many is a prediction. A state's shares are as the DFT code divides it among the atoms, and another division would give other shares.", "zero_of_the_shifts": "The blank only adds HfO₂ to HfO₂, which should shift nothing, yet its vacuum step lies 0.26 ± 0.05 V from that of the stack with no layer, for an unknown cause. So the zero of these shifts is unsure by about that much, and those from the blank were mostly more negative than the measured ones.", "threshold_shift_of_all_cells_V": {"mean": -0.405, "standard_error": 0.08, "cells": 128, "mean_from_the_stack_with_no_layer": -0.14}, "r2SCAN": {"vacuum_step_hafnia_less_silica_eV": -1.494, "slab_gap_eV": 4.165, "highest_filled_state_shares": {"Si": 0.02, "O": 0.93, "Hf": 0.01, "La": 0.03, "Al": 0.0}, "lowest_empty_state_shares": {"Si": 0.0, "O": 0.4, "Hf": 0.6, "La": 0.01, "Al": 0.0}, "threshold_shift_V": -0.598, "largest_force_left_eV_per_angstrom": 0.259, "dopants": {"Al": {"effective_coordination_number": 4.55, "oxygen_bond_angstrom": 1.825, "share_of_its_oxygens_on_Si": 0.31, "share_of_its_oxygens_on_Hf": 0.75}, "La": {"effective_coordination_number": 5.56, "oxygen_bond_angstrom": 2.45, "share_of_its_oxygens_on_Si": 0.65, "share_of_its_oxygens_on_Hf": 0.45}}, "Si_O_Si_bridges": 40, "oxygens_on_one_Si": 17, "O_O_bonds": 0}, "structure_from_the_learned_potentials": {"cell_angstrom": [10.5, 10.5, 29.0], "elements": "Si O Si Si Si O O O O Si O O Si O O O O O Si O O Si O O Si Si O Si O Si O O O O Si O O Si O Si O O O Si Si O Si Si Si O Si O O O Si O O O O O O O O Si O O O O O Si O O O Hf Hf Hf Hf Hf Hf O Hf O Hf O O O O O Hf Hf O O O O Hf O O O Hf O O O O O Hf O O O O Hf Hf Hf Hf O O O O O O O O Hf O Hf O O O Hf O O O O Hf O O O O Hf O Hf O O Hf O O O O La Al O O La O O O O La La O Al Al O Al O", "tags": "11110110001110111110001100100110001001000111100100111100011001000011011112122121111121212221122221111212121121221211221111211221112211222222122211111111111111111111", "positions_angstrom": [[7.54, 8.626, 11.399], [0.061, 1.989, 11.981], [7.249, 5.397, 13.847], [2.707, 7.927, 9.436], [8.864, 7.868, 6.373], [2.091, 1.455, 13.658], [2.267, 7.56, 10.99], [5.533, 2.681, 6.71], [7.373, 4.471, 6.07], [2.384, 2.802, 8.926], [3.589, 8.222, 13.383], [9.261, 3.797, 10.347], [5.073, 4.967, 11.901], [10.433, 10.126, 8.601], [9.885, 8.563, 15.256], [8.42, 1.174, 9.687], [8.949, 8.098, 10.523], [3.28, 1.644, 9.716], [7.938, 7.419, 9.4], [9.747, 3.645, 5.421], [7.304, 3.575, 8.514], [9.928, 2.061, 5.802], [6.437, 5.667, 12.441], [3.694, 5.747, 12.347], [4.35, 5.27, 8.83], [6.373, 3.944, 7.221], [3.426, 9.416, 9.523], [0.784, 9.171, 7.589], [3.167, 4.187, 8.711], [0.588, 0.897, 13.073], [0.911, 4.428, 11.821], [6.188, 0.344, 5.692], [8.029, 0.079, 7.537], [1.421, 7.861, 8.274], [0.159, 3.296, 10.995], [2.064, 2.247, 7.462], [4.922, 0.519, 8.044], [2.677, 1.144, 15.208], [10.311, 8.581, 6.452], [8.949, 4.845, 6.203], [3.718, 6.763, 8.91], [1.771, 10.405, 15.778], [6.101, 5.313, 15.006], [8.542, 4.461, 9.08], [4.259, 0.35, 9.481], [1.906, 10.106, 6.906], [2.13, 1.106, 6.329], [7.154, 0.943, 10.727], [5.07, 1.144, 6.544], [5.334, 5.141, 7.562], [8.721, 7.746, 19.2], [0.04, 9.382, 17.909], [1.572, 6.594, 13.5], [7.899, 5.839, 9.597], [7.746, 10.481, 5.931], [3.649, 1.097, 5.746], [9.071, 6.394, 5.698], [5.085, 4.933, 10.271], [6.661, 5.637, 18.057], [9.815, 1.931, 7.43], [0.899, 1.515, 5.331], [5.607, 0.472, 10.379], [9.45, 4.824, 7.76], [9.256, 0.728, 8.369], [8.181, 7.773, 7.858], [7.981, 8.925, 5.491], [4.916, 3.56, 12.746], [7.041, 2.199, 11.671], [8.751, 1.072, 5.214], [2.802, 7.15, 12.521], [6.61, 8.097, 10.127], [1.004, 2.891, 9.691], [5.466, 9.169, 19.939], [7.061, 9.233, 23.357], [7.053, 4.623, 19.744], [8.811, 6.648, 22.258], [5.309, 1.397, 22.255], [3.52, 5.072, 19.668], [5.309, 6.646, 22.259], [0.315, 4.152, 17.836], [5.354, 4.907, 16.751], [9.044, 4.008, 19.781], [5.46, 7.714, 18.482], [2.358, 2.546, 15.971], [1.808, 0.028, 23.726], [7.725, 3.81, 13.654], [0.064, 5.24, 21.779], [1.882, 3.85, 19.841], [0.06, 9.235, 23.358], [1.809, 6.647, 22.262], [0.057, 10.489, 21.774], [1.822, 6.482, 19.843], [0.425, 1.547, 18.149], [3.558, 10.484, 21.772], [0.06, 3.983, 23.36], [7.061, 2.51, 21.968], [1.808, 2.833, 23.783], [5.074, 6.46, 20.025], [8.879, 2.705, 14.998], [1.838, 9.142, 19.588], [8.54, 3.85, 16.58], [8.811, 8.084, 23.785], [3.651, 1.532, 18.394], [5.309, 0.025, 23.728], [7.06, 10.362, 19.549], [0.061, 7.766, 21.968], [8.99, 9.099, 20.028], [1.614, 7.222, 16.896], [8.808, 0.026, 23.732], [3.598, 10.307, 19.582], [8.811, 1.398, 22.257], [3.56, 9.233, 23.356], [0.208, 0.037, 19.627], [1.81, 8.087, 23.786], [5.458, 1.147, 20.135], [5.111, 3.802, 19.677], [7.062, 10.483, 21.772], [3.559, 7.759, 21.97], [8.377, 6.471, 20.153], [5.372, 2.884, 16.864], [10.05, 6.958, 18.528], [10.258, 10.237, 16.115], [0.06, 2.517, 21.965], [2.087, 2.763, 18.01], [0.596, 9.884, 12.654], [7.061, 7.76, 21.969], [8.807, 5.275, 23.729], [0.245, 5.08, 19.63], [8.847, 1.116, 19.861], [7.44, 8.307, 18.31], [5.31, 2.833, 23.782], [3.556, 5.232, 21.776], [9.096, 2.646, 18.152], [6.239, 0.579, 17.717], [7.058, 5.234, 21.774], [3.559, 2.51, 21.968], [5.308, 5.274, 23.732], [3.559, 3.982, 23.359], [8.812, 2.834, 23.785], [1.807, 1.399, 22.254], [6.743, 1.745, 14.684], [5.31, 8.084, 23.782], [7.06, 3.981, 23.357], [1.81, 5.276, 23.739], [3.959, 9.032, 17.971], [10.087, 1.091, 14.374], [1.878, 1.078, 20.2], [2.032, 4.136, 13.659], [5.42, 2.217, 18.635], [7.673, 10.2, 11.609], [4.219, 0.662, 15.37], [10.075, 5.9, 16.086], [4.641, 6.812, 16.852], [0.005, 3.941, 14.754], [7.154, 2.832, 18.783], [3.393, 4.512, 17.728], [3.224, 8.33, 15.686], [9.978, 7.901, 12.989], [8.874, 1.248, 16.578], [1.203, 7.895, 18.465], [6.402, 2.666, 13.18], [7.673, 7.993, 12.82], [5.734, 1.318, 16.096], [8.594, 6.128, 14.322]]}, "structure_after_r2SCAN": {"cell_angstrom": [10.5, 10.5, 29.0], "elements": "Si O Si Si Si O O O O Si O O Si O O O O O Si O O Si O O Si Si O Si O Si O O O O Si O O Si O Si O O O Si Si O Si Si Si O Si O O O Si O O O O O O O O Si O O O O O Si O O O Hf Hf Hf Hf Hf Hf O Hf O Hf O O O O O Hf Hf O O O O Hf O O O Hf O O O O O Hf O O O O Hf Hf Hf Hf O O O O O O O O Hf O Hf O O O Hf O O O O Hf O O O O Hf O Hf O O Hf O O O O La Al O O La O O O O La La O Al Al O Al O", "tags": "11110110001110111110001100100110001001000111100100111100011001000011011112122121111121212221122221111212121121221211221111211221112211222222122211111111111111111111", "positions_angstrom": [[7.425, 8.585, 11.443], [0.392, 2.636, 12.03], [7.572, 6.146, 13.416], [2.727, 7.964, 9.383], [8.864, 7.868, 6.373], [2.39, 1.856, 13.476], [2.241, 7.734, 10.939], [5.533, 2.681, 6.71], [7.373, 4.471, 6.07], [2.384, 2.802, 8.926], [3.76, 8.657, 13.092], [9.268, 3.979, 10.344], [5.199, 5.224, 11.808], [10.433, 10.126, 8.601], [10.088, 9.144, 14.913], [8.447, 1.102, 9.732], [8.84, 8.078, 10.574], [3.258, 1.65, 9.738], [7.849, 7.451, 9.386], [9.747, 3.645, 5.421], [7.304, 3.575, 8.514], [9.928, 2.061, 5.802], [6.632, 5.896, 12.036], [3.881, 6.104, 12.27], [4.35, 5.27, 8.83], [6.373, 3.944, 7.221], [3.464, 9.44, 9.469], [0.784, 9.171, 7.589], [3.167, 4.187, 8.711], [0.87, 1.367, 12.919], [1.103, 4.981, 11.362], [6.188, 0.344, 5.692], [8.029, 0.079, 7.537], [1.421, 7.861, 8.274], [0.284, 3.734, 10.828], [2.064, 2.247, 7.462], [4.922, 0.519, 8.044], [2.952, 1.691, 15.056], [10.311, 8.581, 6.452], [8.949, 4.845, 6.203], [3.718, 6.763, 8.91], [2.02, 10.965, 15.613], [6.496, 6.107, 14.668], [8.5, 4.521, 9.054], [4.275, 0.379, 9.489], [1.906, 10.106, 6.906], [2.13, 1.106, 6.329], [7.17, 0.956, 10.786], [5.07, 1.144, 6.544], [5.334, 5.141, 7.562], [9.086, 8.492, 18.841], [0.306, 10.022, 17.666], [1.735, 6.996, 13.45], [7.772, 5.876, 9.505], [7.746, 10.481, 5.931], [3.649, 1.097, 5.746], [9.071, 6.394, 5.698], [5.083, 4.927, 10.226], [7.032, 6.35, 17.712], [9.815, 1.931, 7.43], [0.899, 1.515, 5.331], [5.618, 0.533, 10.397], [9.45, 4.824, 7.76], [9.256, 0.728, 8.369], [8.181, 7.773, 7.858], [7.981, 8.925, 5.491], [5.082, 3.901, 12.754], [7.138, 2.275, 11.646], [8.751, 1.072, 5.214], [2.95, 7.476, 12.424], [6.527, 8.137, 10.125], [0.962, 2.982, 9.583], [5.848, 9.885, 19.622], [7.399, 10.017, 23.014], [7.384, 5.375, 19.425], [9.149, 7.432, 21.915], [5.646, 2.181, 21.913], [3.866, 5.834, 19.296], [5.647, 7.43, 21.916], [0.658, 4.831, 17.543], [5.759, 5.601, 16.386], [9.375, 4.768, 19.462], [5.864, 8.433, 18.154], [2.645, 3.112, 15.748], [2.146, 0.812, 23.384], [7.943, 4.374, 13.419], [0.402, 6.024, 21.436], [2.232, 4.623, 19.56], [0.398, 10.019, 23.015], [2.147, 7.431, 21.92], [0.394, 11.273, 21.431], [2.16, 7.254, 19.505], [0.73, 2.233, 17.848], [3.895, 11.268, 21.429], [0.398, 4.767, 23.017], [7.398, 3.294, 21.625], [2.145, 3.617, 23.44], [5.438, 7.198, 19.688], [9.122, 3.287, 14.748], [2.198, 9.908, 19.242], [8.841, 4.504, 16.27], [9.149, 8.868, 23.442], [4.036, 2.222, 18.07], [5.647, 0.809, 23.385], [7.419, 11.107, 19.25], [0.398, 8.55, 21.625], [9.308, 9.828, 19.728], [1.965, 7.957, 16.6], [9.145, 0.81, 23.389], [3.991, 11.022, 19.245], [9.149, 2.182, 21.914], [3.898, 10.017, 23.013], [0.548, 0.767, 19.308], [2.147, 8.871, 23.443], [5.795, 1.89, 19.823], [5.442, 4.544, 19.364], [7.399, 11.267, 21.429], [3.897, 8.543, 21.627], [8.679, 7.247, 19.812], [5.718, 3.572, 16.54], [10.401, 7.643, 18.216], [10.478, 10.793, 15.86], [0.397, 3.301, 21.622], [2.415, 3.414, 17.822], [0.789, 10.409, 12.332], [7.398, 8.544, 21.626], [9.144, 6.059, 23.386], [0.577, 5.817, 19.306], [9.19, 1.868, 19.577], [7.829, 9.045, 17.921], [5.648, 3.617, 23.439], [3.894, 6.016, 21.433], [9.426, 3.358, 17.861], [6.573, 1.275, 17.464], [7.395, 6.018, 21.431], [3.896, 3.294, 21.626], [5.645, 6.058, 23.389], [3.896, 4.766, 23.016], [9.149, 3.618, 23.442], [2.145, 2.183, 21.911], [7.081, 2.245, 14.515], [5.648, 8.868, 23.44], [7.398, 4.765, 23.014], [2.147, 6.06, 23.396], [4.346, 9.728, 17.665], [10.337, 1.558, 14.173], [2.222, 1.885, 19.824], [2.166, 4.424, 13.287], [5.765, 2.97, 18.335], [7.598, 10.155, 11.696], [4.498, 1.214, 15.177], [10.528, 6.463, 15.722], [4.959, 7.454, 16.607], [0.316, 4.382, 14.514], [7.487, 3.567, 18.487], [3.722, 5.161, 17.419], [3.604, 8.988, 15.421], [10.262, 8.378, 12.702], [9.179, 1.873, 16.367], [1.55, 8.6, 18.177], [6.672, 3.138, 13.042], [7.532, 7.92, 12.883], [6.009, 1.938, 15.876], [9.118, 6.52, 13.89]]}, "run_times": ["melt and quench of 2 cells with the learned potential PET-MAD, 64 runs (164 atoms): 2,289 to 4,539 s each on 4 vCPUs (AMD EPYC, Intel Xeon).", "r²SCAN relaxation, 128 runs (164 atoms): 127 to 995 s each on 16 vCPUs (AMD EPYC, Intel Xeon).", "HSE06 single point, 4 runs (164 atoms): 463 to 758 s each on 16 vCPUs (AMD EPYC)."]}